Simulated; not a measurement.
{"series": "Cu in place of an atom near conductors' faces", "what_changes": "the face and the site", "about": "These values are gathered from the members' own records, and the series may have further members that aren't given here. A pair of members is compared in the methods that have both. The methods disagree on it if two put it in opposite orders, each by more than any stated margin, and it's otherwise too close to tell if one is within that margin. Signs are counted likewise. A percentage is null where the mean size is within the margin. Agreement between methods doesn't show that they're right.", "quantities": [{"quantity": "the formation energy at the inner site, in eV", "methods_and_checks": ["Plane-wave PAW DFT in VASP 6.6.1, with its usual datasets at 450 eV. rev-vdW-DF2 made the structures, from the proposals of the learned potential PET-MAD. RPBE, BEEF-vdW and r²SCAN+rVV10 are single points on those, with all lengths scaled to each one's own lattice. The face is an ideal one, in a small cell with no other defect, and energies are electronic unless they say otherwise. The outer site is that element's outermost, and the inner one the deepest that was calculated on the same sublattice, each with its depth under the face's outermost atoms. B, C, N, O, P, S, the halogens, Ga, As, In and Sb are counted from their hydrides less H2, H from H2, Mn from its free atom, and the rest from their solids. Our check against measurements, mostly quoted ones, had only lone atoms in pure metals, with no halogen and only two on a lattice site. It added the interstitials' zero-point energies. For the deepest H's energy against the enthalpy of solution in the bulk, in 14 cases (H), rev-vdW-DF2 was off by a mean 0.11 eV (24% of their mean size), and by 21% in the changes between them, which met our mark. The first figure is 42% in RPBE, 52% in BEEF-vdW and 23% in r²SCAN+rVV10. For the face's state against the deepest, beside the enthalpy of segregation, in 15 cases (C, S, Si and H), rev-vdW-DF2 was off by a mean 0.29 eV (23% of their mean size), and by 56% in the changes between them, which missed our mark. The first figure is 25% in RPBE, 25% in BEEF-vdW and 30% in r²SCAN+rVV10. Those on a lattice site were off by 0.70 eV (50%) and 0.75 eV (79%), against measurements that we had marked beforehand as weak."], "members": [{"member": "Al at 0.0 and 4.1 Å in CoAl(110)", "rev-vdW-DF2": 1.8, "RPBE": 1.75, "BEEF-vdW": 1.81, "r²SCAN+rVV10": 1.99}, {"member": "Al at 0.0 and 4.2 Å in NiAl(110)", "rev-vdW-DF2": 1.08, "RPBE": 1.05, "BEEF-vdW": 1.09, "r²SCAN+rVV10": 1.2}, {"member": "Al at 0.0 and 4.2 Å in RuAl(110)", "rev-vdW-DF2": 2.18, "RPBE": 2.17, "BEEF-vdW": 2.23, "r²SCAN+rVV10": 2.34}, {"member": "Al at 0.0 and 4.3 Å in RhAl(110)", "note": "The state at 2.2 Å may be a magnet, as its test with spin gave no usable energy.", "rev-vdW-DF2": 1.84, "RPBE": 1.77, "BEEF-vdW": 1.74, "r²SCAN+rVV10": 1.96}, {"member": "Al at 0.0 and 4.4 Å in IrAl(110)", "rev-vdW-DF2": 2.03, "RPBE": 2.01, "BEEF-vdW": 1.98, "r²SCAN+rVV10": 2.18}, {"member": "Al at 0.0 and 4.7 Å in Al(111)", "rev-vdW-DF2": -0.07, "BEEF-vdW": -0.1, "r²SCAN+rVV10": -0.01}, {"member": "Al at 0.0 and 4.7 Å in θ-CuAl₂(001)", "rev-vdW-DF2": 0.3}, {"member": "Al at 0.0 and 4.9 Å in Al₃Sc(111)", "rev-vdW-DF2": 0.3}, {"member": "Al at 0.0 and 5.3 Å in Al₃Ta(110)", "rev-vdW-DF2": 0.5}, {"member": "Al at 0.0 and 5.5 Å in γ-TiAl(110)"}, {"member": "Al at 0.0 and 5.7 Å in NiAl(100)", "note": "The clean slab may be a magnet, as its test with spin gave no usable energy.", "rev-vdW-DF2": 1.07, "RPBE": 1.05, "BEEF-vdW": 1.09, "r²SCAN+rVV10": 1.2}, {"member": "Al at 0.0 and 5.8 Å in RuAl(100)", "rev-vdW-DF2": 2.31, "RPBE": 2.29, "BEEF-vdW": 2.36, "r²SCAN+rVV10": 2.49}, {"member": "Co at 0.0 and 3.8 Å in CoSi₂(110)", "rev-vdW-DF2": 1.42, "RPBE": 1.41, "BEEF-vdW": 1.46, "r²SCAN+rVV10": 1.24}, {"member": "Co at 0.0 and 4.0 Å in Co(0001)"}, {"member": "Co at 0.1 and 4.3 Å in CoSi(100)", "note": "The clean slab may be a magnet, as its test with spin gave no usable energy.", "rev-vdW-DF2": 1.25, "RPBE": 1.22, "BEEF-vdW": 1.28, "r²SCAN+rVV10": 1.12}, {"member": "Co at 0.2 and 4.1 Å in CoAl(110)", "rev-vdW-DF2": 1.0, "RPBE": 0.95, "BEEF-vdW": 1.02, "r²SCAN+rVV10": 0.96}, {"member": "Co at 0.7 and 3.8 Å in CoSi₂(111)", "rev-vdW-DF2": 1.39, "RPBE": 1.38, "BEEF-vdW": 1.45, "r²SCAN+rVV10": 1.17}, {"member": "Ir at 0.0 and 3.8 Å in Ir(100)"}, {"member": "Ir at 0.0 and 4.4 Å in Ir(111)", "RPBE": 0.6}, {"member": "Ir at 0.0 and 4.6 Å in Ir(211)"}, {"member": "Ir at 0.3 and 4.4 Å in IrAl(110)", "rev-vdW-DF2": 1.5, "RPBE": 1.47, "BEEF-vdW": 1.54, "r²SCAN+rVV10": 1.68}, {"member": "Ir at 0.6 and 3.5 Å in IrSi(011)"}, {"member": "Mo at 0.0 and 4.0 Å in Mo(321)", "note": "The state at 0.0 Å may be a magnet, as its test with spin gave no usable energy.", "rev-vdW-DF2": 1.07, "RPBE": 1.07, "BEEF-vdW": 1.09, "r²SCAN+rVV10": 1.18}, {"member": "Mo at 0.0 and 4.4 Å in Mo(110)", "rev-vdW-DF2": 1.08, "RPBE": 1.06, "BEEF-vdW": 1.08, "r²SCAN+rVV10": 1.17}, {"member": "Mo at 0.0 and 4.6 Å in Mo(100)", "note": "The state at 0.0 Å may be a magnet, as its test with spin gave no usable energy.", "rev-vdW-DF2": 1.29, "RPBE": 1.27, "BEEF-vdW": 1.3, "r²SCAN+rVV10": 1.4}, {"member": "Mo at 0.0 and 5.2 Å in Mo(111)", "note": "The state at 5.2 Å may be a magnet, as its test with spin gave no usable energy.", "rev-vdW-DF2": 1.35, "RPBE": 1.35, "BEEF-vdW": 1.36, "r²SCAN+rVV10": 1.48}, {"member": "Mo at 0.1 and 4.6 Å in tetragonal MoSi₂(110)", "rev-vdW-DF2": 3.1, "RPBE": 3.1, "BEEF-vdW": 3.23, "r²SCAN+rVV10": 3.49}, {"member": "Mo at 0.6 and 4.1 Å in Mo₃Si(110)", "rev-vdW-DF2": 1.73, "RPBE": 1.7, "BEEF-vdW": 1.75, "r²SCAN+rVV10": 1.85}, {"member": "Mo at 1.1 and 5.0 Å in tetragonal MoSi₂(112)", "note": "The state at 1.1 Å isn't the lowest that was found. A structure with one of the film's atoms moved by over 1.5 Å lies 0.47 eV lower, in rev-vdW-DF2 on the structures' mesh, and such structures weren't sought for themselves.", "rev-vdW-DF2": 2.85, "RPBE": 2.83, "BEEF-vdW": 2.96, "r²SCAN+rVV10": 3.21}, {"member": "Mo at 1.2 and 4.6 Å in hexagonal MoSi₂(10-11)", "rev-vdW-DF2": 2.73, "RPBE": 2.71, "BEEF-vdW": 2.84, "r²SCAN+rVV10": 2.99}, {"member": "N at 0.0 and 4.3 Å in TiN(100)", "note": "At 0.0 Å the guest lies 1.3 Å off the site, beside or over the vacancy, rather than in it. The state at 4.3 Å may be a magnet, as its test with spin gave no usable energy.", "rev-vdW-DF2": 5.5, "RPBE": 4.84, "BEEF-vdW": 5.27, "r²SCAN+rVV10": 5.8}, {"member": "N at 0.0 and 4.8 Å in ε-TaN(10-11)", "note": "At 0.0 Å the guest lies 1.0 Å off the site, beside or over the vacancy, rather than in it. The state at 0.0 Å isn't the lowest that was found. A structure with the guest over 2.4 Å from the site lies 0.14 eV lower, in rev-vdW-DF2 on the structures' mesh, and such structures weren't sought for themselves.", "rev-vdW-DF2": 6.69, "RPBE": 6.03, "BEEF-vdW": 6.5, "r²SCAN+rVV10": 6.99}, {"member": "Nb at 0.0 and 4.6 Å in Nb(110)"}, {"member": "Nb at 0.7 and 4.1 Å in NbSi₂(10-12)", "rev-vdW-DF2": 3.32, "RPBE": 3.23, "BEEF-vdW": 3.36, "r²SCAN+rVV10": 3.64}, {"member": "Ni at 0.0 and 4.0 Å in Ni(111)"}, {"member": "Ni at 0.0 and 4.4 Å in δ-Ni₂Si(100)", "note": "The clean slab may be a magnet, as its test with spin gave no usable energy."}, {"member": "Ni at 0.0 and 5.2 Å in Ni(100)", "r²SCAN+rVV10": 0.2}, {"member": "Ni at 0.1 and 5.0 Å in NiSi(010)", "rev-vdW-DF2": 1.28, "RPBE": 1.26, "BEEF-vdW": 1.29, "r²SCAN+rVV10": 1.31}, {"member": "Ni at 0.2 and 4.2 Å in NiAl(110)"}, {"member": "Ni at 0.3 and 4.0 Å in NiSi(111)", "rev-vdW-DF2": 1.25, "RPBE": 1.23, "BEEF-vdW": 1.26, "r²SCAN+rVV10": 1.29}, {"member": "Ni at 0.7 and 3.8 Å in NiSi₂(111)", "rev-vdW-DF2": 1.83, "RPBE": 1.81, "BEEF-vdW": 1.86, "r²SCAN+rVV10": 2.06}, {"member": "Ni at 1.4 and 4.3 Å in NiAl(100)", "note": "The clean slab may be a magnet, as its test with spin gave no usable energy."}, {"member": "Pd at 0.0 and 3.9 Å in Pd(100)"}, {"member": "Pd at 0.0 and 4.5 Å in Pd(111)"}, {"member": "Pt at 0.0 and 4.6 Å in Pt(111)"}, {"member": "Pt at 1.0 and 4.0 Å in PtSi(011)", "rev-vdW-DF2": 1.4, "RPBE": 1.44, "BEEF-vdW": 1.4, "r²SCAN+rVV10": 1.56}, {"member": "Rh at 0.0 and 3.7 Å in Rh(100)", "r²SCAN+rVV10": 0.4}, {"member": "Rh at 0.0 and 4.3 Å in Rh(111)"}, {"member": "Rh at 0.0 and 4.5 Å in Rh(211)", "r²SCAN+rVV10": 0.4}, {"member": "Rh at 0.0 and 5.2 Å in Rh(110)", "rev-vdW-DF2": 0.3}, {"member": "Rh at 0.2 and 4.3 Å in RhAl(110)", "rev-vdW-DF2": 1.98, "RPBE": 1.95, "BEEF-vdW": 2.02, "r²SCAN+rVV10": 2.14}, {"member": "Rh at 0.5 and 3.3 Å in MnP-type RhSi(011)", "rev-vdW-DF2": 1.46, "RPBE": 1.47, "BEEF-vdW": 1.53, "r²SCAN+rVV10": 1.58}, {"member": "Ru at 0.0 and 3.9 Å in Ru(10-15)"}, {"member": "Ru at 0.0 and 4.2 Å in Ru(0001)", "BEEF-vdW": 0.8}, {"member": "Ru at 0.0 and 4.2 Å in RuAl(110)", "r²SCAN+rVV10": 0.3}, {"member": "Ru at 0.0 and 4.4 Å in Ru(10-11)"}, {"member": "Ru at 0.0 and 4.6 Å in Ru(10-10)", "RPBE": 0.8}, {"member": "Ru at 0.2 and 4.2 Å in CsCl-type RuSi(110)", "rev-vdW-DF2": 2.16, "RPBE": 2.17, "BEEF-vdW": 2.27, "r²SCAN+rVV10": 2.49}, {"member": "Ru at 1.3 and 4.3 Å in RuAl(100)", "RPBE": 0.2}, {"member": "Sc at 0.0 and 4.8 Å in ScSi(010)", "note": "At 4.8 Å the guest lies 0.8 Å off the site, beside or over the vacancy, rather than in it. The state at 4.8 Å may be a magnet, as its test with spin gave no usable energy.", "rev-vdW-DF2": 2.67, "RPBE": 2.48, "BEEF-vdW": 2.59, "r²SCAN+rVV10": 2.88}, {"member": "Sc at 0.2 and 4.9 Å in Al₃Sc(111)", "rev-vdW-DF2": 2.56, "RPBE": 2.35, "BEEF-vdW": 2.48, "r²SCAN+rVV10": 2.8}, {"member": "Si at 0.0 and 3.2 Å in Mo₃Si(110)", "rev-vdW-DF2": 1.38, "RPBE": 1.43, "BEEF-vdW": 1.49, "r²SCAN+rVV10": 1.51}, {"member": "Si at 0.0 and 3.8 Å in CoSi₂(110)", "rev-vdW-DF2": 1.38, "RPBE": 1.34, "BEEF-vdW": 1.37, "r²SCAN+rVV10": 1.64}, {"member": "Si at 0.0 and 4.1 Å in NbSi₂(10-12)", "note": "The state at 0.0 Å isn't the lowest that was found. A structure with the guest over 2.4 Å from the site lies 0.37 eV lower, in rev-vdW-DF2 on the structures' mesh, and such structures weren't sought for themselves.", "rev-vdW-DF2": 1.5, "RPBE": 1.48, "BEEF-vdW": 1.55, "r²SCAN+rVV10": 1.6}, {"member": "Si at 0.0 and 4.2 Å in CsCl-type RuSi(110)", "rev-vdW-DF2": 1.4, "RPBE": 1.39, "BEEF-vdW": 1.34, "r²SCAN+rVV10": 1.43}, {"member": "Si at 0.0 and 4.2 Å in MnP-type RhSi(011)", "rev-vdW-DF2": 2.44, "RPBE": 2.4, "BEEF-vdW": 2.32, "r²SCAN+rVV10": 2.58}, {"member": "Si at 0.0 and 4.2 Å in TaSi₂(10-12)", "note": "The state at 0.0 Å isn't the lowest that was found. A structure with one of the film's atoms moved by over 1.5 Å lies 0.54 eV lower, in rev-vdW-DF2 on the structures' mesh, and such structures weren't sought for themselves.", "rev-vdW-DF2": 1.28, "RPBE": 1.26, "BEEF-vdW": 1.33, "r²SCAN+rVV10": 1.36}, {"member": "Si at 0.0 and 4.4 Å in CoSi(100)", "note": "The clean slab may be a magnet, as its test with spin gave no usable energy.", "rev-vdW-DF2": 1.63, "RPBE": 1.62, "BEEF-vdW": 1.68, "r²SCAN+rVV10": 1.77}, {"member": "Si at 0.0 and 4.4 Å in tetragonal MoSi₂(112)", "note": "The state at 0.0 Å isn't the lowest that was found. A structure with the guest over 2.4 Å from the site lies 0.07 eV lower, in rev-vdW-DF2 on the structures' mesh, and such structures weren't sought for themselves.", "rev-vdW-DF2": 1.69, "RPBE": 1.72, "BEEF-vdW": 1.77, "r²SCAN+rVV10": 1.79}, {"member": "Si at 0.0 and 4.4 Å in tetragonal WSi₂(112)", "rev-vdW-DF2": 1.53, "RPBE": 1.55, "BEEF-vdW": 1.6, "r²SCAN+rVV10": 1.61}, {"member": "Si at 0.0 and 4.5 Å in IrSi(011)", "rev-vdW-DF2": 2.54, "RPBE": 2.56, "BEEF-vdW": 2.51, "r²SCAN+rVV10": 2.73}, {"member": "Si at 0.0 and 4.5 Å in hexagonal MoSi₂(10-11)", "rev-vdW-DF2": 1.09, "RPBE": 1.13, "BEEF-vdW": 1.18, "r²SCAN+rVV10": 1.18}, {"member": "Si at 0.0 and 4.5 Å in tetragonal MoSi₂(110)", "note": "The state at 4.5 Å may be a magnet, as its test with spin gave no usable energy.", "rev-vdW-DF2": 1.71, "RPBE": 1.69, "BEEF-vdW": 1.76, "r²SCAN+rVV10": 1.87}, {"member": "Si at 0.0 and 4.6 Å in NiSi₂(111)", "RPBE": -0.2}, {"member": "Si at 0.0 and 4.9 Å in NiSi(111)", "note": "The state at 2.5 Å may be a magnet, as its test with spin gave no usable energy.", "rev-vdW-DF2": 1.23, "RPBE": 1.13, "BEEF-vdW": 1.1, "r²SCAN+rVV10": 1.28}, {"member": "Si at 0.0 and 5.0 Å in NiSi(010)", "rev-vdW-DF2": 1.25, "RPBE": 1.18, "BEEF-vdW": 1.18, "r²SCAN+rVV10": 1.31}, {"member": "Si at 0.0 and 5.0 Å in TiSi(210)", "rev-vdW-DF2": 1.34, "RPBE": 1.28, "BEEF-vdW": 1.4, "r²SCAN+rVV10": 1.37}, {"member": "Si at 0.0 and 5.1 Å in PtSi(011)"}, {"member": "Si at 0.0 and 5.1 Å in Ti₅Si₃(0001)", "rev-vdW-DF2": 2.12, "RPBE": 2.06, "BEEF-vdW": 2.17, "r²SCAN+rVV10": 2.21}, {"member": "Si at 0.0 and 5.6 Å in ZrSi₂(021)", "note": "The state at 5.6 Å may be a magnet, as its test with spin gave no usable energy."}, {"member": "Si at 0.0 and 6.1 Å in CoSi₂(111)", "rev-vdW-DF2": 1.23, "RPBE": 1.21, "BEEF-vdW": 1.24, "r²SCAN+rVV10": 1.48}, {"member": "Si at 0.4 and 5.4 Å in ScSi(010)", "note": "The state at 2.1 Å may be a magnet, as its test with spin gave no usable energy. The state at 5.4 Å may be a magnet, as its test with spin gave no usable energy.", "rev-vdW-DF2": 1.28, "RPBE": 1.13, "BEEF-vdW": 1.27, "r²SCAN+rVV10": 1.27}, {"member": "Si at 0.6 and 3.5 Å in δ-Ni₂Si(100)", "note": "The clean slab may be a magnet, as its test with spin gave no usable energy.", "rev-vdW-DF2": 1.69, "RPBE": 1.63, "BEEF-vdW": 1.63, "r²SCAN+rVV10": 1.81}, {"member": "Ta at 0.0 and 4.6 Å in Ta(110)", "BEEF-vdW": 0.7}, {"member": "Ta at 0.6 and 3.7 Å in ε-TaN(10-11)", "rev-vdW-DF2": 4.5, "RPBE": 4.12, "BEEF-vdW": 4.17, "r²SCAN+rVV10": 4.63}, {"member": "Ta at 0.8 and 4.2 Å in TaSi₂(10-12)", "rev-vdW-DF2": 3.32, "RPBE": 3.25, "BEEF-vdW": 3.39, "r²SCAN+rVV10": 3.66}, {"member": "Ta at 1.3 and 4.0 Å in Al₃Ta(110)", "note": "At 1.3 Å the guest lies 1.1 Å off the site, beside or over the vacancy, rather than in it.", "rev-vdW-DF2": 1.47, "RPBE": 1.42, "BEEF-vdW": 1.52, "r²SCAN+rVV10": 1.88}, {"member": "Ti at 0.0 and 4.5 Å in Ti(0001)", "note": "The clean slab is 0.02 eV lower with spin in rev-vdW-DF2, with a moment of 5.1 μB. Every method's energy includes that gain, and the structure wasn't relaxed with it.", "rev-vdW-DF2": 0.02, "RPBE": 0.09, "BEEF-vdW": 0.09}, {"member": "Ti at 0.2 and 4.2 Å in TiN(100)", "rev-vdW-DF2": 4.77, "RPBE": 4.43, "BEEF-vdW": 4.52, "r²SCAN+rVV10": 4.61}, {"member": "Ti at 0.2 and 5.1 Å in Ti₅Si₃(0001)", "rev-vdW-DF2": 1.89, "RPBE": 1.82, "BEEF-vdW": 1.87, "r²SCAN+rVV10": 2.13}, {"member": "Ti at 0.4 and 5.1 Å in TiSi(210)", "rev-vdW-DF2": 2.86, "RPBE": 2.75, "BEEF-vdW": 2.84, "r²SCAN+rVV10": 3.11}, {"member": "Ti at 1.3 and 4.2 Å in γ-TiAl(110)"}, {"member": "W at 0.0 and 4.4 Å in W(110)", "rev-vdW-DF2": 1.46, "RPBE": 1.45, "BEEF-vdW": 1.51, "r²SCAN+rVV10": 1.62}, {"member": "W at 0.0 and 4.6 Å in W(100)", "note": "The state at 0.0 Å has a whole plane of the film shifted sideways by 0.3 Å, so its energy may depend on the slab's size.", "rev-vdW-DF2": 1.65, "RPBE": 1.63, "BEEF-vdW": 1.69, "r²SCAN+rVV10": 1.77}, {"member": "W at 1.2 and 5.1 Å in tetragonal WSi₂(112)", "rev-vdW-DF2": 2.33, "RPBE": 2.3, "BEEF-vdW": 2.43, "r²SCAN+rVV10": 2.62}, {"member": "Zr at 1.1 and 4.6 Å in ZrSi₂(021)", "note": "At 4.6 Å the guest lies 1.0 Å off the site, beside or over the vacancy, rather than in it.", "rev-vdW-DF2": 3.88, "RPBE": 3.73, "BEEF-vdW": 3.92, "r²SCAN+rVV10": 4.17}]}, {"quantity": "the energy at the outer site over that at the inner, in eV", "methods_and_checks": ["Plane-wave PAW DFT in VASP 6.6.1, with its usual datasets at 450 eV. rev-vdW-DF2 made the structures, from the proposals of the learned potential PET-MAD. RPBE, BEEF-vdW and r²SCAN+rVV10 are single points on those, with all lengths scaled to each one's own lattice. The face is an ideal one, in a small cell with no other defect, and energies are electronic unless they say otherwise. The outer site is that element's outermost, and the inner one the deepest that was calculated on the same sublattice, each with its depth under the face's outermost atoms. B, C, N, O, P, S, the halogens, Ga, As, In and Sb are counted from their hydrides less H2, H from H2, Mn from its free atom, and the rest from their solids. Our check against measurements, mostly quoted ones, had only lone atoms in pure metals, with no halogen and only two on a lattice site. It added the interstitials' zero-point energies. For the deepest H's energy against the enthalpy of solution in the bulk, in 14 cases (H), rev-vdW-DF2 was off by a mean 0.11 eV (24% of their mean size), and by 21% in the changes between them, which met our mark. The first figure is 42% in RPBE, 52% in BEEF-vdW and 23% in r²SCAN+rVV10. For the face's state against the deepest, beside the enthalpy of segregation, in 15 cases (C, S, Si and H), rev-vdW-DF2 was off by a mean 0.29 eV (23% of their mean size), and by 56% in the changes between them, which missed our mark. The first figure is 25% in RPBE, 25% in BEEF-vdW and 30% in r²SCAN+rVV10. Those on a lattice site were off by 0.70 eV (50%) and 0.75 eV (79%), against measurements that we had marked beforehand as weak."], "members": [{"member": "Al at 0.0 and 4.1 Å in CoAl(110)", "rev-vdW-DF2": -0.03, "RPBE": -0.13, "r²SCAN+rVV10": -0.06}, {"member": "Al at 0.0 and 4.2 Å in NiAl(110)", "RPBE": 0.13, "BEEF-vdW": 0.1, "r²SCAN+rVV10": 0.3}, {"member": "Al at 0.0 and 4.2 Å in RuAl(110)", "BEEF-vdW": -0.31}, {"member": "Al at 0.0 and 4.3 Å in RhAl(110)", "note": "The state at 2.2 Å may be a magnet, as its test with spin gave no usable energy.", "rev-vdW-DF2": 0.08, "RPBE": -0.05, "BEEF-vdW": -0.06, "r²SCAN+rVV10": 0.09}, {"member": "Al at 0.0 and 4.4 Å in IrAl(110)", "RPBE": 0.01, "BEEF-vdW": 0.01}, {"member": "Al at 0.0 and 4.7 Å in Al(111)", "rev-vdW-DF2": 0.05, "RPBE": 0.02, "BEEF-vdW": 0.0, "r²SCAN+rVV10": 0.02}, {"member": "Al at 0.0 and 4.7 Å in θ-CuAl₂(001)", "rev-vdW-DF2": -0.02, "RPBE": -0.06, "BEEF-vdW": -0.09, "r²SCAN+rVV10": -0.01}, {"member": "Al at 0.0 and 4.9 Å in Al₃Sc(111)", "rev-vdW-DF2": 0.31, "r²SCAN+rVV10": 0.3}, {"member": "Al at 0.0 and 5.3 Å in Al₃Ta(110)", "rev-vdW-DF2": 0.0, "RPBE": -0.07, "BEEF-vdW": -0.1, "r²SCAN+rVV10": 0.03}, {"member": "Al at 0.0 and 5.5 Å in γ-TiAl(110)", "rev-vdW-DF2": -0.08, "r²SCAN+rVV10": -0.07}, {"member": "Al at 0.0 and 5.7 Å in NiAl(100)", "note": "The clean slab may be a magnet, as its test with spin gave no usable energy.", "RPBE": -0.92, "BEEF-vdW": -0.95}, {"member": "Al at 0.0 and 5.8 Å in RuAl(100)", "rev-vdW-DF2": -0.94, "RPBE": -1.02, "BEEF-vdW": -1.11}, {"member": "Co at 0.0 and 3.8 Å in CoSi₂(110)", "RPBE": -0.76}, {"member": "Co at 0.0 and 4.0 Å in Co(0001)", "r²SCAN+rVV10": -0.32}, {"member": "Co at 0.1 and 4.3 Å in CoSi(100)", "note": "The clean slab may be a magnet, as its test with spin gave no usable energy.", "BEEF-vdW": -0.94, "r²SCAN+rVV10": -0.97}, {"member": "Co at 0.2 and 4.1 Å in CoAl(110)", "rev-vdW-DF2": -1.1, "RPBE": -1.04, "BEEF-vdW": -1.09, "r²SCAN+rVV10": -1.23}, {"member": "Co at 0.7 and 3.8 Å in CoSi₂(111)", "BEEF-vdW": -0.5}, {"member": "Ir at 0.0 and 3.8 Å in Ir(100)", "RPBE": -0.64, "BEEF-vdW": -0.7}, {"member": "Ir at 0.0 and 4.4 Å in Ir(111)", "rev-vdW-DF2": -0.6, "BEEF-vdW": -0.6}, {"member": "Ir at 0.0 and 4.6 Å in Ir(211)", "rev-vdW-DF2": -1.09, "RPBE": -0.98, "BEEF-vdW": -1.03, "r²SCAN+rVV10": -0.99}, {"member": "Ir at 0.3 and 4.4 Å in IrAl(110)", "rev-vdW-DF2": -0.8, "BEEF-vdW": -0.77}, {"member": "Ir at 0.6 and 3.5 Å in IrSi(011)", "rev-vdW-DF2": -0.13, "RPBE": -0.04, "r²SCAN+rVV10": -0.07}, {"member": "Mo at 0.0 and 4.0 Å in Mo(321)", "note": "The state at 0.0 Å may be a magnet, as its test with spin gave no usable energy.", "rev-vdW-DF2": -1.34, "RPBE": -1.33, "BEEF-vdW": -1.4, "r²SCAN+rVV10": -1.38}, {"member": "Mo at 0.0 and 4.4 Å in Mo(110)", "rev-vdW-DF2": -0.95, "BEEF-vdW": -1.0, "r²SCAN+rVV10": -0.94}, {"member": "Mo at 0.0 and 4.6 Å in Mo(100)", "note": "The state at 0.0 Å may be a magnet, as its test with spin gave no usable energy.", "rev-vdW-DF2": -1.92, "RPBE": -1.88, "BEEF-vdW": -1.92, "r²SCAN+rVV10": -1.87}, {"member": "Mo at 0.0 and 5.2 Å in Mo(111)", "note": "The state at 5.2 Å may be a magnet, as its test with spin gave no usable energy.", "rev-vdW-DF2": -1.62, "RPBE": -1.6, "BEEF-vdW": -1.66, "r²SCAN+rVV10": -1.64}, {"member": "Mo at 0.1 and 4.6 Å in tetragonal MoSi₂(110)", "rev-vdW-DF2": -2.73, "RPBE": -2.61, "BEEF-vdW": -2.72, "r²SCAN+rVV10": -2.99}, {"member": "Mo at 0.6 and 4.1 Å in Mo₃Si(110)", "rev-vdW-DF2": -0.92, "BEEF-vdW": -0.92}, {"member": "Mo at 1.1 and 5.0 Å in tetragonal MoSi₂(112)", "note": "The state at 1.1 Å isn't the lowest that was found. A structure with one of the film's atoms moved by over 1.5 Å lies 0.47 eV lower, in rev-vdW-DF2 on the structures' mesh, and such structures weren't sought for themselves.", "rev-vdW-DF2": -0.57, "BEEF-vdW": -0.58}, {"member": "Mo at 1.2 and 4.6 Å in hexagonal MoSi₂(10-11)", "RPBE": -0.77}, {"member": "N at 0.0 and 4.3 Å in TiN(100)", "note": "At 0.0 Å the guest lies 1.3 Å off the site, beside or over the vacancy, rather than in it. The state at 4.3 Å may be a magnet, as its test with spin gave no usable energy.", "rev-vdW-DF2": -2.79, "RPBE": -2.8, "BEEF-vdW": -2.92, "r²SCAN+rVV10": -2.67}, {"member": "N at 0.0 and 4.8 Å in ε-TaN(10-11)", "note": "At 0.0 Å the guest lies 1.0 Å off the site, beside or over the vacancy, rather than in it. The state at 0.0 Å isn't the lowest that was found. A structure with the guest over 2.4 Å from the site lies 0.14 eV lower, in rev-vdW-DF2 on the structures' mesh, and such structures weren't sought for themselves.", "rev-vdW-DF2": -4.22, "RPBE": -4.07, "BEEF-vdW": -4.3, "r²SCAN+rVV10": -4.24}, {"member": "Nb at 0.0 and 4.6 Å in Nb(110)"}, {"member": "Nb at 0.7 and 4.1 Å in NbSi₂(10-12)", "rev-vdW-DF2": -1.73, "RPBE": -1.69, "BEEF-vdW": -1.83, "r²SCAN+rVV10": -1.91}, {"member": "Ni at 0.0 and 4.0 Å in Ni(111)"}, {"member": "Ni at 0.0 and 4.4 Å in δ-Ni₂Si(100)", "note": "The clean slab may be a magnet, as its test with spin gave no usable energy.", "rev-vdW-DF2": -0.58, "BEEF-vdW": -0.58}, {"member": "Ni at 0.0 and 5.2 Å in Ni(100)", "RPBE": -0.32}, {"member": "Ni at 0.1 and 5.0 Å in NiSi(010)", "rev-vdW-DF2": -0.7}, {"member": "Ni at 0.2 and 4.2 Å in NiAl(110)", "rev-vdW-DF2": -0.39, "BEEF-vdW": -0.4, "r²SCAN+rVV10": -0.39}, {"member": "Ni at 0.3 and 4.0 Å in NiSi(111)", "rev-vdW-DF2": -0.39, "RPBE": -0.4, "r²SCAN+rVV10": -0.4}, {"member": "Ni at 0.7 and 3.8 Å in NiSi₂(111)", "RPBE": -0.32}, {"member": "Ni at 1.4 and 4.3 Å in NiAl(100)", "note": "The clean slab may be a magnet, as its test with spin gave no usable energy.", "rev-vdW-DF2": -0.01, "RPBE": 0.0, "BEEF-vdW": -0.01, "r²SCAN+rVV10": 0.02}, {"member": "Pd at 0.0 and 3.9 Å in Pd(100)", "rev-vdW-DF2": 0.08, "RPBE": 0.13}, {"member": "Pd at 0.0 and 4.5 Å in Pd(111)", "rev-vdW-DF2": 0.07, "BEEF-vdW": 0.07, "r²SCAN+rVV10": 0.12}, {"member": "Pt at 0.0 and 4.6 Å in Pt(111)", "rev-vdW-DF2": 0.32, "BEEF-vdW": 0.3}, {"member": "Pt at 1.0 and 4.0 Å in PtSi(011)", "rev-vdW-DF2": 0.02, "RPBE": 0.06, "BEEF-vdW": 0.02, "r²SCAN+rVV10": 0.04}, {"member": "Rh at 0.0 and 3.7 Å in Rh(100)", "rev-vdW-DF2": -0.57, "RPBE": -0.5}, {"member": "Rh at 0.0 and 4.3 Å in Rh(111)"}, {"member": "Rh at 0.0 and 4.5 Å in Rh(211)", "RPBE": -0.7, "r²SCAN+rVV10": -0.75}, {"member": "Rh at 0.0 and 5.2 Å in Rh(110)", "RPBE": -0.51}, {"member": "Rh at 0.2 and 4.3 Å in RhAl(110)", "rev-vdW-DF2": -0.9, "r²SCAN+rVV10": -0.95}, {"member": "Rh at 0.5 and 3.3 Å in MnP-type RhSi(011)", "RPBE": -0.2}, {"member": "Ru at 0.0 and 3.9 Å in Ru(10-15)", "rev-vdW-DF2": -1.18, "RPBE": -1.08, "BEEF-vdW": -1.14, "r²SCAN+rVV10": -1.12}, {"member": "Ru at 0.0 and 4.2 Å in Ru(0001)", "RPBE": -0.77}, {"member": "Ru at 0.0 and 4.2 Å in RuAl(110)", "rev-vdW-DF2": -0.75, "RPBE": -0.66}, {"member": "Ru at 0.0 and 4.4 Å in Ru(10-11)", "rev-vdW-DF2": -1.06, "RPBE": -0.99, "BEEF-vdW": -1.02, "r²SCAN+rVV10": -1.02}, {"member": "Ru at 0.0 and 4.6 Å in Ru(10-10)", "rev-vdW-DF2": -1.1, "RPBE": -1.0, "BEEF-vdW": -1.05, "r²SCAN+rVV10": -1.07}, {"member": "Ru at 0.2 and 4.2 Å in CsCl-type RuSi(110)", "rev-vdW-DF2": -1.24, "RPBE": -1.18, "BEEF-vdW": -1.22, "r²SCAN+rVV10": -1.33}, {"member": "Ru at 1.3 and 4.3 Å in RuAl(100)", "RPBE": 0.57}, {"member": "Sc at 0.0 and 4.8 Å in ScSi(010)", "note": "At 4.8 Å the guest lies 0.8 Å off the site, beside or over the vacancy, rather than in it. The state at 4.8 Å may be a magnet, as its test with spin gave no usable energy."}, {"member": "Sc at 0.2 and 4.9 Å in Al₃Sc(111)"}, {"member": "Si at 0.0 and 3.2 Å in Mo₃Si(110)", "BEEF-vdW": 0.17, "r²SCAN+rVV10": 0.51}, {"member": "Si at 0.0 and 3.8 Å in CoSi₂(110)", "r²SCAN+rVV10": -0.57}, {"member": "Si at 0.0 and 4.1 Å in NbSi₂(10-12)", "note": "The state at 0.0 Å isn't the lowest that was found. A structure with the guest over 2.4 Å from the site lies 0.37 eV lower, in rev-vdW-DF2 on the structures' mesh, and such structures weren't sought for themselves.", "RPBE": 0.07, "BEEF-vdW": -0.03, "r²SCAN+rVV10": 0.3}, {"member": "Si at 0.0 and 4.2 Å in CsCl-type RuSi(110)", "rev-vdW-DF2": 0.01, "r²SCAN+rVV10": 0.08}, {"member": "Si at 0.0 and 4.2 Å in MnP-type RhSi(011)", "r²SCAN+rVV10": -0.58}, {"member": "Si at 0.0 and 4.2 Å in TaSi₂(10-12)", "note": "The state at 0.0 Å isn't the lowest that was found. A structure with one of the film's atoms moved by over 1.5 Å lies 0.54 eV lower, in rev-vdW-DF2 on the structures' mesh, and such structures weren't sought for themselves.", "rev-vdW-DF2": 0.4, "RPBE": 0.32, "r²SCAN+rVV10": 0.57}, {"member": "Si at 0.0 and 4.4 Å in CoSi(100)", "note": "The clean slab may be a magnet, as its test with spin gave no usable energy.", "rev-vdW-DF2": 0.04, "RPBE": -0.06, "BEEF-vdW": -0.12, "r²SCAN+rVV10": 0.1}, {"member": "Si at 0.0 and 4.4 Å in tetragonal MoSi₂(112)", "note": "The state at 0.0 Å isn't the lowest that was found. A structure with the guest over 2.4 Å from the site lies 0.07 eV lower, in rev-vdW-DF2 on the structures' mesh, and such structures weren't sought for themselves.", "rev-vdW-DF2": -0.96, "RPBE": -1.1, "BEEF-vdW": -1.15, "r²SCAN+rVV10": -0.94}, {"member": "Si at 0.0 and 4.4 Å in tetragonal WSi₂(112)", "rev-vdW-DF2": -0.96, "RPBE": -1.11, "BEEF-vdW": -1.15, "r²SCAN+rVV10": -0.95}, {"member": "Si at 0.0 and 4.5 Å in IrSi(011)"}, {"member": "Si at 0.0 and 4.5 Å in hexagonal MoSi₂(10-11)", "rev-vdW-DF2": 0.08, "RPBE": -0.1, "r²SCAN+rVV10": 0.1}, {"member": "Si at 0.0 and 4.5 Å in tetragonal MoSi₂(110)", "note": "The state at 4.5 Å may be a magnet, as its test with spin gave no usable energy.", "rev-vdW-DF2": -1.23, "RPBE": -1.27, "BEEF-vdW": -1.37, "r²SCAN+rVV10": -1.29}, {"member": "Si at 0.0 and 4.6 Å in NiSi₂(111)", "rev-vdW-DF2": 0.75, "BEEF-vdW": 0.64}, {"member": "Si at 0.0 and 4.9 Å in NiSi(111)", "note": "The state at 2.5 Å may be a magnet, as its test with spin gave no usable energy.", "RPBE": -0.4, "r²SCAN+rVV10": -0.32}, {"member": "Si at 0.0 and 5.0 Å in NiSi(010)", "rev-vdW-DF2": -0.32, "r²SCAN+rVV10": -0.29}, {"member": "Si at 0.0 and 5.0 Å in TiSi(210)", "RPBE": 0.64}, {"member": "Si at 0.0 and 5.1 Å in PtSi(011)", "rev-vdW-DF2": 0.08, "RPBE": -0.06, "BEEF-vdW": -0.04}, {"member": "Si at 0.0 and 5.1 Å in Ti₅Si₃(0001)", "rev-vdW-DF2": -0.21, "r²SCAN+rVV10": 0.0}, {"member": "Si at 0.0 and 5.6 Å in ZrSi₂(021)", "note": "The state at 5.6 Å may be a magnet, as its test with spin gave no usable energy.", "RPBE": 0.09, "BEEF-vdW": 0.0}, {"member": "Si at 0.0 and 6.1 Å in CoSi₂(111)", "RPBE": 0.06, "BEEF-vdW": 0.0, "r²SCAN+rVV10": 0.13}, {"member": "Si at 0.4 and 5.4 Å in ScSi(010)", "note": "The state at 2.1 Å may be a magnet, as its test with spin gave no usable energy. The state at 5.4 Å may be a magnet, as its test with spin gave no usable energy."}, {"member": "Si at 0.6 and 3.5 Å in δ-Ni₂Si(100)", "note": "The clean slab may be a magnet, as its test with spin gave no usable energy.", "rev-vdW-DF2": 0.31}, {"member": "Ta at 0.0 and 4.6 Å in Ta(110)", "rev-vdW-DF2": -0.57, "BEEF-vdW": -0.7, "r²SCAN+rVV10": -0.6}, {"member": "Ta at 0.6 and 3.7 Å in ε-TaN(10-11)", "rev-vdW-DF2": -2.75, "RPBE": -2.59, "BEEF-vdW": -2.67, "r²SCAN+rVV10": -2.81}, {"member": "Ta at 0.8 and 4.2 Å in TaSi₂(10-12)", "rev-vdW-DF2": -1.7, "RPBE": -1.67, "BEEF-vdW": -1.81, "r²SCAN+rVV10": -1.87}, {"member": "Ta at 1.3 and 4.0 Å in Al₃Ta(110)", "note": "At 1.3 Å the guest lies 1.1 Å off the site, beside or over the vacancy, rather than in it.", "rev-vdW-DF2": -0.1, "RPBE": -0.06, "r²SCAN+rVV10": -0.09}, {"member": "Ti at 0.0 and 4.5 Å in Ti(0001)", "note": "The clean slab is 0.02 eV lower with spin in rev-vdW-DF2, with a moment of 5.1 μB. Every method's energy includes that gain, and the structure wasn't relaxed with it."}, {"member": "Ti at 0.2 and 4.2 Å in TiN(100)"}, {"member": "Ti at 0.2 and 5.1 Å in Ti₅Si₃(0001)", "rev-vdW-DF2": -1.28, "RPBE": -1.22, "BEEF-vdW": -1.28, "r²SCAN+rVV10": -1.37}, {"member": "Ti at 0.4 and 5.1 Å in TiSi(210)", "rev-vdW-DF2": -1.53, "RPBE": -1.44, "BEEF-vdW": -1.52, "r²SCAN+rVV10": -1.6}, {"member": "Ti at 1.3 and 4.2 Å in γ-TiAl(110)", "rev-vdW-DF2": 0.02, "RPBE": 0.03, "BEEF-vdW": 0.01, "r²SCAN+rVV10": 0.07}, {"member": "W at 0.0 and 4.4 Å in W(110)", "rev-vdW-DF2": -1.1, "RPBE": -1.08, "BEEF-vdW": -1.17, "r²SCAN+rVV10": -1.11}, {"member": "W at 0.0 and 4.6 Å in W(100)", "note": "The state at 0.0 Å has a whole plane of the film shifted sideways by 0.3 Å, so its energy may depend on the slab's size.", "rev-vdW-DF2": -2.2, "RPBE": -2.13, "BEEF-vdW": -2.21, "r²SCAN+rVV10": -2.07}, {"member": "W at 1.2 and 5.1 Å in tetragonal WSi₂(112)", "RPBE": -0.39}, {"member": "Zr at 1.1 and 4.6 Å in ZrSi₂(021)", "note": "At 4.6 Å the guest lies 1.0 Å off the site, beside or over the vacancy, rather than in it."}]}]}